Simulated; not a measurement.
{"what": "Modifying a surface, as before an etch: added F, on bare NiAl(110)", "coverage": "16 F atoms in the cell, which is 17.3 per nm², or 2 for each (1×1) cell of the unreconstructed face", "series": "The coverage changes, through 1, 4, 8, 12, 16 and 24 in the cell.", "method": "Plane-wave PAW DFT in our DFT code, with a smooth cutoff centred on 570 eV, a Γ-centred 3×3 mesh, a dipole correction, and Gaussian smearing of 0.2 eV, extrapolated to zero. Slabs and gases were relaxed in r²SCAN+rVV10. RPBE and rev-vdW-DF2 are single points on the r²SCAN+rVV10 structures and lattice, and of those only rev-vdW-DF2 has dispersion. The cell keeps the untreated lattice, so a modified layer can be strained. Energies have no zero-point, thermal or spin–orbit terms, and none is a barrier. Each slab's energy had a search for lower electronic states, spin-polarised ones included. Each gas is the lowest of a few shapes, in each functional's own lowest spin, which needn't be the measured ground state.", "starting_surface": "Al₃₂Ni₃₂, over 92.4 Å². The slab was cut from the bulk crystal, with 4 atomic layers. The lowest 2 are held at the bulk's places.", "search": "Basin hopping with short anneals, on the learned potentials PET-MAD-XS and PET-MAD-S (1.6), which have no spin, tried 20,802 structures, with the added atoms on the surface, in its bonds and beneath it. From the lowest, 200 more were tried on another learned potential. The lowest structures at a neighbouring coverage (after a further search) and with other added elements were also tried here, first on a learned potential. The structure shown was missed by this coverage's own search, and found by a further search from a neighbouring coverage's lowest. The surface's own atoms could move, but none was added or lost. A structure didn't count if a molecule had come off, if two like added atoms had bonded, if one lay among the held atoms, or if it stood over 6 Å above the starting top. DFT calculated 24 of them and relaxed 18, with PET-MAD-S choosing the optimiser's steps. DFT ranked them without spin, apart from the few that had a search for lower states, and then tried 22 of the others again with spin. The lowest in this cell needn't be the real surface's form, nor one that it can reach.", "known_errors": "This kind's check against measurements passed for structures, and missed for energies and levels. In r²SCAN+rVV10, 25 bond lengths of adatoms on metals, Si and Ge were off by a mean 1.3% (0.03 Å), and the commonest site was right in all 30 layers, though for I on Ni(100) the lowest structure was a rebuilt one, and not the measured overlayer. It overbound H, O, Cl and I on metals by a mean 12% of the bond to the free atom (0.41 eV in 14 cases, against a mark of 8%), and by 28% in the four with a halogen. On those 14, rev-vdW-DF2 erred by 12% and RPBE by 5%. They take the lowest calculated coverage, which can be below the measured one. In r²SCAN+rVV10, eight changes of a work function, ionisation energy or electron affinity were off by a mean 38% (0.51 eV, against a mark of 25%), and 11 of 12 measured signs were right. The largest error was 87% (2.6 eV), for O on diamond, where the search found a rebuilt layer that the real surface needn't have. Against nine measured enthalpies of reactions among main-group gases, the bare electronic energies were off by a mean 2% (0.16 eV) in r²SCAN+rVV10, 8% in RPBE, 5% in rev-vdW-DF2 and 2% in HSE06. Against four of tungsten's fluorides, which also lack spin–orbit coupling, r²SCAN+rVV10 overbound by a mean 7% (0.9 eV). Removal energies haven't been checked against measurements, and aren't etch rates. They can jump by several eV between coverages, with how well the hole heals. Of about 1,600 whose remaining atoms another calculation also reached, a fifth were over 10% lower with the rest in its lowest known form. RPBE's removal energies can be far below the others'. In one test each on Si, TiN and HfO₂, relaxing the slabs in RPBE at its own volume raised them by 1, 5 and 19% (up to 0.65 eV), which closed under a fifth of that difference. A second search, twice as hard and from another seed, ended over 0.05 eV a cell above or below the first in 3 of 78 plain overlayers, and in 33 of 76 rebuilt layers. Those 33 differed by a median 3% of the mean reaction energy (0.04 eV), and four by over 10%. On the same structures and one k-point, VASP differed from our DFT code by a mean 0.7% in both 173 reaction energies (0.01 eV) and 100 removal energies (0.03 eV). Lower structures can still have been missed. A rebuilt layer's shift of levels depends on the structure that its search ended in, which all the methods share. In 76 such layers a second search moved it by a mean 22% (0.24 eV) in r²SCAN+rVV10, and by up to 2 eV, with a change of sign. It moved 78 plain overlayers' shifts by a mean 4%, and seven of those by 0.05 to 0.5 eV.", "lowest_structure_in_r²SCAN+rVV10": "Back bonds broken in the cell: 45. Added atoms that lie beneath a neighbour: 3. Atoms other than H, N, O, S and halogens that lie over 1.2 Å from the starting places that they best match: 6 Al (up to 5.6 Å; 4 lifted by over 1.5 Å, and at most 4.8) and 5 Ni (up to 4.7 Å). With so many moved, another matching of the atoms could give far fewer broken and new bonds. New bonds among the surface's own atoms: 23 Ni–Ni and 7 Al–Ni.", "reaction_energies_eV (negative is downhill)": [{"reaction": "1/2 F₂(g) → F(surface)", "mean_from_the_starting_surface": {"r²SCAN+rVV10": -4.49, "RPBE": -3.89, "rev-vdW-DF2": -4.27}, "methods_on_its_sign": "they agree", "mean_from_12_to_16_in_the_cell": {"r²SCAN+rVV10": -4.53, "RPBE": -3.97, "rev-vdW-DF2": -4.28}}, {"reaction": "F(g) → F(surface)", "mean_from_the_starting_surface": {"r²SCAN+rVV10": -5.35, "RPBE": -4.87, "rev-vdW-DF2": -5.45}, "methods_on_its_sign": "they agree"}, {"reaction": "HF(g) → F(surface) + 1/2 H₂(g)", "mean_from_the_starting_surface": {"r²SCAN+rVV10": -1.68, "RPBE": -1.19, "rev-vdW-DF2": -1.56}, "methods_on_its_sign": "they agree"}], "taking_off_an_atom": {"about": "The energy to take one atom of the surface into the gas, alone or with ligands from within 5 Å. PET-MAD-S ranked up to 12 unlike atoms that have enough within that reach, mostly with only their own and the nearest others, and DFT relaxed what the easiest of those left behind. That had no further search, so each value is an upper bound on its reaction's energy in this cell. A lone atom was taken from a modified site. Bonds and moves are net changes, since a like atom can drop into the hole. Only these products were tried.", "from_this_surface": [{"leaves_as": "NiF₂(g)", "its_unpaired_electrons_in_r²SCAN+rVV10": 2, "energy_eV": {"r²SCAN+rVV10": 7.53, "RPBE": 5.82, "rev-vdW-DF2": 7.39}, "methods_on_the_sign": "they agree", "bonds_cut": {"Ni–Ni": 5, "Al–Ni": 3, "Al–F": 4}, "net_bonds_gained_by_the_rest": {"Al–Ni": 4, "Al–F": -1}, "its_ligands": "It had none of its 2 ligands, and took 2 from other atoms.", "atoms_tried": 5, "largest_move_of_the_rest_Å": 2.11, "with_the_rest_in_its_lowest_known_form": {"about": "Another calculation reached a lower structure of the remaining atoms, by taking NiF₂ off the surface with added F (16 in the cell), in another structure of that surface. Getting there from this one may take several hops, which weren't calculated.", "energy_eV": {"r²SCAN+rVV10": 6.52, "RPBE": 5.16, "rev-vdW-DF2": 6.53}}}, {"leaves_as": "AlF₃(g)", "its_unpaired_electrons_in_r²SCAN+rVV10": 0, "energy_eV": {"r²SCAN+rVV10": 3.45, "RPBE": 1.48, "rev-vdW-DF2": 2.66}, "methods_on_the_sign": "they agree", "bonds_cut": {"Al–F": 4}, "net_bonds_gained_by_the_rest": {"Al–F": 1}, "its_ligands": "It had 3 of its 3 ligands already.", "atoms_tried": 11, "largest_move_of_the_rest_Å": 0.93}], "from_the_starting_surface": [{"leaves_as": "Ni(g)", "its_unpaired_electrons_in_r²SCAN+rVV10": 2, "energy_eV": {"r²SCAN+rVV10": 5.87, "RPBE": 5.21, "rev-vdW-DF2": 5.91}, "methods_on_the_sign": "they agree", "bonds_cut": {"Al–Ni": 6}, "atoms_tried": 1, "largest_move_of_the_rest_Å": 0.11}]}, "the_modified_layer": {"about": "All in r²SCAN+rVV10, as means over each group. For the surface's own atoms, two numbers are the values before and after the modification. Bonds are judged by distance. A back bond joins two of the starting surface's atoms, other than H and terminal groups, and counts as broken once it's 25% longer or another atom has gone into it. ICOHP (more negative for a stronger covalent bond, and not a bond energy) and the bond order ICOBI come from our DFT code's own, still provisional projection, and compare only between bonds of the same elements. Bader's charges are left out where their basins are in doubt. Löwdin's depend on the projection, and show only trends.", "added_atoms": [{"atoms": "11 F, bonded to 2 Al", "height_over_those_Å": 0.81, "Bader_charge_e": -0.93, "Löwdin_charge_e": -0.46, "F–Al": {"length_Å": 1.823, "range_Å": [1.76, 1.94], "ICOHP_eV": -4.82, "ICOBI": 0.37}}, {"atoms": "3 F, bonded to 2 Al, with at least one of those over 0.6 Å above it", "height_over_those_Å": 0.19, "Bader_charge_e": -0.94, "Löwdin_charge_e": -0.46, "F–Al": {"length_Å": 1.804, "range_Å": [1.76, 1.86], "ICOHP_eV": -5.04, "ICOBI": 0.37}}, {"atoms": "2 F, bonded to 1 Al", "height_over_those_Å": 1.3, "Bader_charge_e": -0.87, "Löwdin_charge_e": -0.53, "F–Al": {"length_Å": 1.649, "ICOHP_eV": -7.53, "ICOBI": 0.64}}], "lowest_and_highest_added_atom_over_the_starting_top_Å": [0.77, 4.36], "mean_distance_to_the_nearest_like_added_atom_Å": {"F": 2.49}, "the_surface's_atoms": [{"atoms": "2 Al, bonded to 1 F of the added atoms", "rise_Å": -0.23, "Bader_charge_e": [1.51, 1.91], "change_of_Löwdin_charge_e": 0.33, "back_bonds_an_atom": {"before": 6.0, "kept": 4.5, "broken": 1.5, "new": {"Ni": 0.5}}, "kept_back_bonds": {"to": "Ni", "length_Å": [2.517, 2.453], "ICOHP_eV": [-1.35, -1.75], "ICOBI": [0.229, 0.279]}}, {"atoms": "2 Al, bonded to 2 F of the added atoms", "rise_Å": -0.12, "Bader_charge_e": [1.51, 1.99], "change_of_Löwdin_charge_e": 0.66, "back_bonds_an_atom": {"before": 6.0, "kept": 4.5, "broken": 1.5}, "kept_back_bonds": {"to": "Ni", "length_Å": [2.516, 2.56], "ICOHP_eV": [-1.35, -1.53], "ICOBI": [0.229, 0.257]}}, {"atoms": "3 Al, bonded to 3 F of the added atoms", "rise_Å": 0.76, "Bader_charge_e": [1.51, 2.22], "change_of_Löwdin_charge_e": 1.08, "back_bonds_an_atom": {"before": 6.0, "kept": 2.3, "broken": 3.7}, "kept_back_bonds": {"to": "Ni", "length_Å": [2.504, 2.444], "ICOHP_eV": [-1.45, -1.95], "ICOBI": [0.248, 0.314]}}, {"atoms": "2 lifted Al, bonded to 3 F of the added atoms", "rise_Å": 2.81, "Bader_charge_e": [1.76, 2.28], "change_of_Löwdin_charge_e": 1.2, "back_bonds_an_atom": {"before": 7.0, "kept": 2.0, "broken": 5.0, "new": {"Ni": 0.5}}, "kept_back_bonds": {"to": "Ni", "length_Å": [2.431, 2.497], "ICOHP_eV": [-1.53, -1.72], "ICOBI": [0.255, 0.286]}}, {"atoms": "1 lifted Al, bonded to 4 F of the added atoms", "rise_Å": 3.58, "Bader_charge_e": [2.0, 2.41], "change_of_Löwdin_charge_e": 1.42, "back_bonds_an_atom": {"before": 8.0, "kept": 0.0, "broken": 8.0, "new": {"Ni": 1.0}}}, {"atoms": "1 lifted Al, bonded to 5 F of the added atoms", "rise_Å": 4.83, "Bader_charge_e": [2.0, 2.64], "change_of_Löwdin_charge_e": 2.02, "back_bonds_an_atom": {"before": 8.0, "kept": 0.0, "broken": 8.0}}], "broken_back_bonds_in_the_cell": 45}, "levels_eV": {"work_function_before_and_after": {"r²SCAN+rVV10": [4.87, 5.67], "RPBE": [4.62, 5.46], "rev-vdW-DF2": [4.89, 5.75]}, "its_change": {"r²SCAN+rVV10": 0.8, "RPBE": 0.84, "rev-vdW-DF2": 0.87}}, "other_structures": {"others_that_r²SCAN+rVV10_relaxed_to_within_0.01_to_0.2_eV_a_cell": 3, "some_with_other_sites_or_bonds (which needn't be the next lowest)": [{"r²SCAN+rVV10_energy_above_this_one_eV_a_cell": 0.41, "added_atoms": "12 F bonded to 2 Al; 2 F bonded to 1 Al; 2 F bonded to 2 Al, with at least one of those over 0.6 Å above it. Broken bonds of the surface's own: 38. New ones: 21."}]}, "structure": {"about": "Relaxed in r²SCAN+rVV10, in Cartesian Å, and without its 32 deepest atoms.", "cell": [[11.43, 0.0, 0.0], [-5.715, 8.082, 0.0], [0.0, 0.0, 26.0]], "added": ["F -0.49 2.31 12.49", "F 7.92 3.33 10.95", "F 0.56 3.89 10.86", "F 5.25 3.50 10.85", "F 2.87 4.55 10.82", "F 4.73 6.17 10.72", "F 10.45 0.65 10.71", "F 6.37 1.06 10.65", "F 1.39 6.53 10.14", "F 0.94 1.78 9.68", "F -1.39 2.84 9.54", "F -4.94 7.35 9.30", "F -0.23 5.03 8.97", "F -2.80 5.98 8.97", "F 3.28 1.27 8.95", "F -0.62 7.44 8.90"], "others": ["Al -0.32 2.34 10.86", "Al 6.68 2.79 9.98", "Al 4.34 4.65 9.81", "Al 1.50 4.78 9.62", "Al 4.66 7.48 9.48", "Al 1.04 8.07 9.26", "Al 1.70 1.92 8.03", "Al -4.36 6.24 8.00", "Al -1.31 5.96 7.95", "Al 4.42 2.21 7.91", "Al 9.57 2.30 7.89", "Ni 5.74 4.10 7.87", "Ni 8.70 0.04 7.85", "Ni 7.06 1.93 7.83", "Ni 2.91 4.11 7.80", "Ni 4.29 6.01 7.73", "Al 7.47 3.92 6.25", "Al 1.19 4.13 6.21", "Al 4.62 7.95 6.21", "Al 7.00 0.04 6.16", "Ni 1.50 0.05 6.15", "Ni -1.43 4.03 6.11", "Ni 0.00 2.02 6.08", "Al 4.15 0.09 6.01", "Ni 2.68 6.11 6.00", "Ni 5.94 5.91 5.97", "Ni -2.81 6.10 5.97", "Ni 2.85 2.19 5.96", "Ni 4.28 4.18 5.92", "Ni 5.64 2.12 5.90", "Ni -0.12 6.15 5.89", "Ni 8.64 1.83 5.85"]}, "run_times": ["r²SCAN+rVV10 relaxation of the starting surface in our DFT code, with other functionals' single points (64 atoms): 1,199 s on 16 vCPUs (AMD EPYC).", "r²SCAN+rVV10 relaxations of a gas in our DFT code, with other functionals' single points, 7 runs (1 to 4 atoms): 29 to 2,319 s each on 8 vCPUs (AMD EPYC, Intel Xeon).", "relaxations with the treatment undone, on the learned potential PET-MAD-S (1.6): 17 s on 32 vCPUs (AMD EPYC).", "r²SCAN+rVV10 relaxations of the surfaces that products leave behind, in our DFT code, with other functionals' single points, 2 runs (63 to 77 atoms): 813 to 1,408 s each on 32 vCPUs (AMD EPYC, Intel Xeon).", "basin hopping on the learned potentials PET-MAD-XS and PET-MAD-S (1.6), 3 runs (80 atoms): 1,257 to 3,063 s each on 16 vCPUs (AMD EPYC).", "random changes to structures, with no calculation: 5 s on 4 vCPUs (Intel Xeon).", "relaxations with a learned potential, and not DFT, 4 runs (80 atoms): 1 to 23 s each on one shared H100.", "r²SCAN+rVV10 relaxations of a coverage's candidates in our DFT code, with other functionals' single points, 4 runs (80 atoms): 1,222 to 5,177 s each on 32 vCPUs (AMD EPYC, Intel Xeon)."]}